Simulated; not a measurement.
{"formula": "C17H21BrO", "space_group": "P2_1", "property": "electric field gradients and quadrupole couplings", "method": {"name": "r²SCAN+rVV10", "program": "dft", "known_error": "In our tests on 74 crystals, 83 quadrupole couplings of various elements lay typically 10% from the measured ones, and within 25% four times in five, though small ones can be far off."}, "notes": ["The gradients are for atoms at rest. Vzz is the tensor's principal value of largest size. A coupling is the size of eQVzz/h, for the isotope's tabulated quadrupole moment Q (Stone, IAEA, INDC(NDS)-0833, 2021). A site's number counts its element's sites in the structure's order.", "Our tests had no ²H. Where water or a CH₃, NH₃ or NH₄ group turns, a measured coupling is an average, and can be far smaller.", "The remaining notes are on the crystal's structure and ground state.", "In a crystal of molecules, the gap in r²SCAN+rVV10 was typically 35 to 45% narrower than by G₀W₀ in our tests."], "caution": "Some of these results are doubtful; see the notes after them.", "structure": {"cell": {"a": 4.548, "b": 9.705, "c": 16.263, "beta": 91.14}, "sites": [["C", "2a", 0.0061, 0, 0.3349], ["C", "2a", 0.0312, 0.7634, 0.1461], ["C", "2a", 0.0444, 0.8714, 0.2854], ["C", "2a", 0.0521, 0.3536, 0.9955], ["C", "2a", 0.0874, 0.3784, 0.8], ["C", "2a", 0.0803, 0.5053, 0.3078], ["C", "2a", 0.1216, 0.2555, 0.9364], ["C", "2a", 0.1202, 0.3622, 0.4357], ["C", "2a", 0.185, 0.7572, 0.3109], ["C", "2a", 0.1888, 0.6284, 0.259], ["C", "2a", 0.186, 0.3534, 0.073], ["C", "2a", 0.2409, 0.6159, 0.4401], ["C", "2a", 0.2466, 0.4839, 0.3891], ["C", "2a", 0.3312, 0.1555, 0.9557], ["C", "2a", 0.3499, 0.7399, 0.3911], ["C", "2a", 0.3912, 0.2513, 0.0907], ["C", "2a", 0.4671, 0.1527, 0.0332], ["H", "2a", 0.0347, 0.4785, 0.8274], ["H", "2a", 0.0145, 0.6348, 0.4595], ["H", "2a", 0.1137, 0.8785, 0.5529], ["H", "2a", 0.1134, 0.931, 0.0186], ["H", "2a", 0.0932, 0.4129, 0.2696], ["H", "2a", 0.1104, 0.0874, 0.3043], ["H", "2a", 0.1526, 0.0231, 0.6801], ["H", "2a", 0.094, 0.9929, 0.3975], ["H", "2a", 0.1275, 0.4304, 0.1181], ["H", "2a", 0.2285, 0.5253, 0.6617], ["H", "2a", 0.14, 0.2666, 0.4007], ["H", "2a", 0.2313, 0.3479, 0.4952], ["H", "2a", 0.2663, 0.7833, 0.1361], ["H", "2a", 0.3286, 0.3732, 0.7983], ["H", "2a", 0.3399, 0.8335, 0.428], ["H", "2a", 0.3746, 0.6033, 0.4965], ["H", "2a", 0.387, 0.078, 0.9105], ["H", "2a", 0.417, 0.6089, 0.2395], ["H", "2a", 0.3703, 0.5745, 0.9519], ["H", "2a", 0.4766, 0.4606, 0.3754], ["H", "2a", 0.4167, 0.2238, 0.6226], ["O", "2a", 0.0024, 0.6356, 0.1876], ["Br", "2a", 0.4262, 0.7466, 0.8028]], "relaxed_in": "r²SCAN+rVV10", "starting_structure": "a measured one from the Crystallography Open Database"}, "values": {"sites": {"C1": {"Vzz_1e21_V_per_m2": 0.42, "asymmetry": 0.79}, "C2": {"Vzz_1e21_V_per_m2": 3.31, "asymmetry": 0.13}, "C3": {"Vzz_1e21_V_per_m2": 2.01, "asymmetry": 0.74}, "C4": {"Vzz_1e21_V_per_m2": 2.78, "asymmetry": 0.07}, "C5": {"Vzz_1e21_V_per_m2": -0.34, "asymmetry": 1.0}, "C6": {"Vzz_1e21_V_per_m2": -0.55, "asymmetry": 0.88}, "C7": {"Vzz_1e21_V_per_m2": 2.79, "asymmetry": 0.29}, "C8": {"Vzz_1e21_V_per_m2": 0.36, "asymmetry": 0.41}, "C9": {"Vzz_1e21_V_per_m2": 1.94, "asymmetry": 0.69}, "C10": {"Vzz_1e21_V_per_m2": 3.69, "asymmetry": 0.03}, "C11": {"Vzz_1e21_V_per_m2": 2.78, "asymmetry": 0.27}, "C12": {"Vzz_1e21_V_per_m2": 0.33, "asymmetry": 0.85}, "C13": {"Vzz_1e21_V_per_m2": -0.3, "asymmetry": 0.43}, "C14": {"Vzz_1e21_V_per_m2": 2.76, "asymmetry": 0.07}, "C15": {"Vzz_1e21_V_per_m2": -0.53, "asymmetry": 0.59}, "C16": {"Vzz_1e21_V_per_m2": -3.53, "asymmetry": 0.78}, "C17": {"Vzz_1e21_V_per_m2": 2.54, "asymmetry": 0.19}, "H1": {"Vzz_1e21_V_per_m2": 2.68, "asymmetry": 0.04, "isotope": "2H", "quadrupole_coupling_size_MHz": 0.185, "highest_NQR_line_MHz": 0.141}, "H2": {"Vzz_1e21_V_per_m2": 2.7, "asymmetry": 0.02, "isotope": "2H", "quadrupole_coupling_size_MHz": 0.187, "highest_NQR_line_MHz": 0.141}, "H3": {"Vzz_1e21_V_per_m2": 2.79, "asymmetry": 0.03, "isotope": "2H", "quadrupole_coupling_size_MHz": 0.193, "highest_NQR_line_MHz": 0.146}, "H4": {"Vzz_1e21_V_per_m2": 2.83, "asymmetry": 0.07, "isotope": "2H", "quadrupole_coupling_size_MHz": 0.196, "highest_NQR_line_MHz": 0.15}, "H5": {"Vzz_1e21_V_per_m2": 2.73, "asymmetry": 0.03, "isotope": "2H", "quadrupole_coupling_size_MHz": 0.188, "highest_NQR_line_MHz": 0.143}, "H6": {"Vzz_1e21_V_per_m2": 2.73, "asymmetry": 0.03, "isotope": "2H", "quadrupole_coupling_size_MHz": 0.189, "highest_NQR_line_MHz": 0.143}, "H7": {"Vzz_1e21_V_per_m2": 2.74, "asymmetry": 0.03, "isotope": "2H", "quadrupole_coupling_size_MHz": 0.189, "highest_NQR_line_MHz": 0.143}, "H8": {"Vzz_1e21_V_per_m2": 2.86, "asymmetry": 0.03, "isotope": "2H", "quadrupole_coupling_size_MHz": 0.198, "highest_NQR_line_MHz": 0.15}, "H9": {"Vzz_1e21_V_per_m2": 2.75, "asymmetry": 0.07, "isotope": "2H", "quadrupole_coupling_size_MHz": 0.19, "highest_NQR_line_MHz": 0.146}, "H10": {"Vzz_1e21_V_per_m2": 2.75, "asymmetry": 0.03, "isotope": "2H", "quadrupole_coupling_size_MHz": 0.19, "highest_NQR_line_MHz": 0.144}, "H11": {"Vzz_1e21_V_per_m2": 2.81, "asymmetry": 0.02, "isotope": "2H", "quadrupole_coupling_size_MHz": 0.194, "highest_NQR_line_MHz": 0.147}, "H12": {"Vzz_1e21_V_per_m2": 2.8, "asymmetry": 0.03, "isotope": "2H", "quadrupole_coupling_size_MHz": 0.194, "highest_NQR_line_MHz": 0.147}, "H13": {"Vzz_1e21_V_per_m2": 2.53, "asymmetry": 0.07, "isotope": "2H", "quadrupole_coupling_size_MHz": 0.175, "highest_NQR_line_MHz": 0.134}, "H14": {"Vzz_1e21_V_per_m2": 2.68, "asymmetry": 0.03, "isotope": "2H", "quadrupole_coupling_size_MHz": 0.185, "highest_NQR_line_MHz": 0.14}, "H15": {"Vzz_1e21_V_per_m2": 2.83, "asymmetry": 0.03, "isotope": "2H", "quadrupole_coupling_size_MHz": 0.195, "highest_NQR_line_MHz": 0.148}, "H16": {"Vzz_1e21_V_per_m2": 2.73, "asymmetry": 0.02, "isotope": "2H", "quadrupole_coupling_size_MHz": 0.189, "highest_NQR_line_MHz": 0.142}, "H17": {"Vzz_1e21_V_per_m2": 2.85, "asymmetry": 0.05, "isotope": "2H", "quadrupole_coupling_size_MHz": 0.197, "highest_NQR_line_MHz": 0.15}, "H18": {"Vzz_1e21_V_per_m2": 2.45, "asymmetry": 0.08, "isotope": "2H", "quadrupole_coupling_size_MHz": 0.169, "highest_NQR_line_MHz": 0.13}, "H19": {"Vzz_1e21_V_per_m2": 2.87, "asymmetry": 0.07, "isotope": "2H", "quadrupole_coupling_size_MHz": 0.198, "highest_NQR_line_MHz": 0.152}, "H20": {"Vzz_1e21_V_per_m2": 2.69, "asymmetry": 0.01, "isotope": "2H", "quadrupole_coupling_size_MHz": 0.186, "highest_NQR_line_MHz": 0.14}, "H21": {"Vzz_1e21_V_per_m2": 2.64, "asymmetry": 0.01, "isotope": "2H", "quadrupole_coupling_size_MHz": 0.182, "highest_NQR_line_MHz": 0.137}, "O": {"Vzz_1e21_V_per_m2": -18.5, "asymmetry": 0.87, "isotope": "17O", "quadrupole_coupling_size_MHz": 11.5, "highest_NQR_line_MHz": 3.09}, "Br": {"Vzz_1e21_V_per_m2": 72.5, "asymmetry": 0.09, "Vzz_axis": "towards a neighbouring C", "isotope": "79Br", "quadrupole_coupling_size_MHz": 541, "highest_NQR_line_MHz": 271}}}, "ground_state": {"method": "r²SCAN+rVV10", "program": "dft", "energy_above_hull_meV_per_atom": 135, "magnetic_order": "none"}, "notes_on_the_results": {"notes": ["Among the atoms of Br, Vzz lies along 2 different directions.", "By Löwdin's projections, Br's p orbital along the axis of Vzz holds 1.22 electrons, and the two across it 1.94 each on average. These counts move charge from anions to cations, so they compare only between sites with like neighbours, and to about 0.03 electron. In our tests such counts followed large changes of a gradient, but not always those of about 10%.", "Where the asymmetry is near 1, Vzz's sign and axis say little.", "The remaining notes are on the crystal's structure and ground state.", "Its volume ends 8% smaller than in the measured structure from which it began. The calculation leaves out thermal and zero-point expansion."]}, "run_times": {"this_property": ["r²SCAN+rVV10 single point with electric field gradients (80 atoms, 60 k-points): 39 s on 16 vCPUs (Intel Xeon).", "r²SCAN+rVV10 single point (80 atoms, 60 k-points): 70 s on 16 vCPUs (Intel Xeon).", "Together these used 29 vCPU-minutes."]}}